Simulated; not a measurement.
{"formula": "C14H10Cl2O2", "space_group": "P-1", "property": "effective masses", "method": {"name": "r²SCAN+rVV10 without spin–orbit coupling or phonons, as the bare bands' conductivity masses, averaged over each edge's carriers at 300 K", "program": "The DFT code and BoltzTraP2 26.3.1"}, "notes": ["A carrier's mass is the harmonic mean over directions.", "The distance to the next band is the least at one k-point, among the states within 0.1 eV of the edge.", "Values are capped at 50 mₑ. A heavier mass is only rough, and the interpolation's noise can make it far too light.", "Coordinates of k are in the reciprocal axes of the conventional cell.", "The remaining notes are on the crystal's structure and ground state.", "In a crystal of molecules, the gap in r²SCAN+rVV10 was typically 35 to 45% narrower than by G₀W₀ in our tests."], "values": {"electron_mass_mₑ": 3.7, "electron_masses_by_direction_mₑ": {"at 15° from c": 1.6, "at 16° from the normal to the ac plane": 5.7, "normal to the bc plane": "over 50"}, "electron_density_of_states_mass_mₑ": 8.1, "effective_density_of_conduction_states_at_300_K_per_cm3": 5.8e+20, "conduction_bottom_at": "near k = (−0.17, 0.3, 0.11)", "distance_to_the_next_conduction_band_eV": 0.18, "hole_mass_mₑ": 6.4, "hole_masses_by_direction_mₑ": {"at 10° from a": 3.0, "at 15° from [111]": 8.9, "at 12° from [01−1]": 46}, "hole_density_of_states_mass_mₑ": 6.7, "effective_density_of_valence_states_at_300_K_per_cm3": 4.4e+20, "valence_top_at": "zone-boundary point k = (0, 0, 0.5)", "distance_to_the_next_valence_band_eV": 0.09}, "structure": {"cell": {"a": 7.103, "b": 7.721, "c": 10.701, "alpha": 94.88, "beta": 102.61, "gamma": 91.3}, "sites": [["C", "2i", 0.0094, 0.1669, 0.2084], ["C", "2i", 0.0359, 0.1044, 0.6901], ["C", "2i", 0.0246, 0.4704, 0.1655], ["C", "2i", 0.0234, 0.7989, 0.4145], ["C", "2i", 0.1078, 0.2998, 0.5389], ["C", "2i", 0.1008, 0.0037, 0.2558], ["C", "2i", 0.113, 0.3234, 0.2128], ["C", "2i", 0.1716, 0.5394, 0.8903], ["C", "2i", 0.1877, 0.8402, 0.8497], ["C", "2i", 0.2327, 0.1125, 0.7494], ["C", "2i", 0.2779, 0.6951, 0.899], ["C", "2i", 0.3018, 0.3053, 0.5993], ["C", "2i", 0.2926, 0.0147, 0.866], ["C", "2i", 0.365, 0.2123, 0.7052], ["H", "2i", 0.0569, 0.3718, 0.4565], ["H", "2i", 0.0388, 0.8623, 0.0908], ["H", "2i", 0.1102, 0.5899, 0.1713], ["H", "2i", 0.234, 0.0356, 0.3274], ["H", "2i", 0.2395, 0.425, 0.9285], ["H", "2i", 0.2362, 0.0457, 0.0407], ["H", "2i", 0.4035, 0.383, 0.5633], ["H", "2i", 0.4308, 0.7049, 0.9437], ["H", "2i", 0.4489, -0.0004, 0.887], ["H", "2i", 0.5167, 0.2163, 0.7529], ["O", "2i", 0.16, 0.9028, 0.1503], ["O", "2i", 0.2407, 0.1206, 0.9715], ["Cl", "2i", 0.2662, 0.7964, 0.4899], ["Cl", "2i", 0.361, 0.3381, 0.2758]], "relaxed_in": "r²SCAN+rVV10", "starting_structure": "a measured one from the Crystallography Open Database"}, "ground_state": {"method": "r²SCAN+rVV10", "program": "dft", "energy_above_hull_meV_per_atom": 224, "magnetic_order": "none"}, "notes_on_the_results": {"notes": ["Electrons, whose edge lies at a point near k = (−0.17, 0.3, 0.11): 1.59 mₑ at 15° from c, 5.71 at 16° from the normal to the ac plane and 87 normal to the bc plane, with a harmonic mean of 3.67. Their density-of-states mass, with all bands and valleys, is 8.14 mₑ. At the edge's own wavevector, the next band lies 0.44 eV higher. Among the states within 0.1 eV of the edge, that vertical distance falls to about 0.18 eV.", "The remaining notes are on the crystal's structure and ground state.", "Its volume ends 6% smaller than in the measured structure from which it began. The calculation leaves out thermal and zero-point expansion."], "on_the_method": {"known_error": "We have no test on crystals of molecules or on bands as narrow as its electrons' and holes', whose masses depend strongly on the functional, and whose real carriers often hop as small polarons."}}, "run_times": {"this_property": ["r²SCAN+rVV10 single point with band energies, 6 runs (56 atoms, 18 k-points): from 6 s (bands at 1 k-point) to 65 s (bands at 272 k-points) on 16 vCPUs, summing to 3.6 min.", "BoltzTraP2, band interpolation and Boltzmann transport (56 atoms, 8 bands, 578 irreducible k-points): 7 s on 4 vCPUs (AMD EPYC).", "Together these used 58 vCPU-minutes."]}}